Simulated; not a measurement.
{"formula": "IrPTe", "space_group": "P2_13", "property": "relaxed structure and formation energy", "method": {"name": "r²SCAN", "program": "our DFT code", "known_error": "On compounds other than oxides and halides in our tests, it missed measured formation enthalpies by 0.06 eV per atom and volumes by 1.6% on average. Its competing phases and elements may have used one too. Put on one zero, their energies agreed within 0.13 meV per atom in nine of ten, but about one magnetic run in fifty ended in another state."}, "notes": ["A learned potential took the relaxation's first steps, and DFT finished it. No distortion of lower symmetry was looked for, except any that an order of spins or orbitals brings, so the crystal may be unstable against one.", "The values with spin–orbit coupling rest on a further run, with no atom moved. All the others leave it out. In our tests on six compounds, our DFT code and VASP differed by 0.01 eV per atom on average in the coupling's effect on the formation energy.", "The hull is built from a list of measured and predicted phases of these elements, in the same method. Most of those were relaxed by a learned potential and then loosely by DFT, which in a few left the potential's cell as it was.", "In our tests the cohesive energies of 22 transition metals missed by 0.4 eV per atom on average, and a compound carries its elements' errors in proportion.", "The formation energy is relative to fcc Ir, black P (measured enthalpies usually start from red P or else from white P, which lies higher) and trigonal Te."], "caution": "Some of these results are doubtful; see the notes after them.", "structure": {"cell": {"a": 6.063}, "sites": [["Ir", "4a", 0.2702, 0.2702, 0.2702], ["P", "4a", 0.8686, 0.8686, 0.8686], ["Te", "4a", 0.6295, 0.6295, 0.6295]], "relaxed_in": "r²SCAN", "before_relaxation": {"source": "a calculated one from the Alexandria database", "space_group": "P2_13", "cell": {"a": 6.092}, "sites": [["Ir", "4a", 0.2712, 0.2712, 0.2712], ["P", "4a", 0.8689, 0.8689, 0.8689], ["Te", "4a", 0.6288, 0.6288, 0.6288]]}}, "values": {"formation_energy_eV_per_atom": -0.58, "energy_above_hull_meV_per_atom": 7, "cohesive_energy_eV_per_atom": 4.84, "band_gap_eV": 1.12, "gap_is_direct": false, "least_direct_gap_eV": 1.8, "density_g_per_cm3": 10.45, "volume_Å3_per_atom": 18.58, "magnetic_order": "none", "formation_energy_with_spin_orbit_eV_per_atom": -0.563, "band_gap_with_spin_orbit_eV": 1.03, "least_direct_gap_with_spin_orbit_eV": 1.7, "dimensions_of_bonding": 3, "is_polar": false, "nearest_neighbours_Å": {"Ir–P": 2.42, "P–Te": 2.51}, "neighbours": {"Ir": "3 P at 2.42 Å and 3 Te at 2.64 Å [IrP₃Te₃ octahedron, angles 85 to 100°]", "P": "3 Ir at 2.42 Å and 1 Te at 2.51 Å", "Te": "1 P at 2.51 Å and 3 Ir at 2.64 Å"}, "lowest_mixture_of_other_formulas": [{"formula": "IrP2", "space_group": "P2_1/c", "share_of_atoms": 0.5, "formation_energy_eV_per_atom": -0.829, "structure_is_from": "the Materials Project"}, {"formula": "IrTe2", "space_group": "Pnma", "share_of_atoms": 0.5, "formation_energy_eV_per_atom": -0.346, "structure_is_from": "the Materials Project"}], "energy_above_that_mixture_meV_per_atom": 7}, "notes_on_the_results": {"notes": ["Through its 3 P, Ir shares corners with 6 Ir (Ir–P–Ir 117°). That count leaves out Te.", "The IrTe₂ in the mixture lies 37 meV per atom below a measured form, which is in space group P-3m1 (COD 9009106).", "Learned potentials relaxed some other structures of this formula and put them higher, and DFT didn't calculate them, so one may still be lower. The nearest is in space group Pbca, and is estimated to lie about 25 meV per atom higher.", "The relaxed crystal is itself among the listed phases, one built by analogy with a form of IrAsTe.", "No moments survive from a start with parallel spins.", "The band gap is indirect, from a point near k = (0.37, 0.37, 0.03) to Γ. The least direct gap lies at a point near k = (0.31, 0, 0.28). Here k is in the reciprocal axes of the conventional cell.", "Without spin–orbit coupling, a narrow gap in r²SCAN of a compound of Sb, Te, Hg or Tl can be too wide as well as too narrow."]}, "run_times": {"relaxation_and_ground_state": ["The learned potential PET-MAD, first guess at the structure, which DFT may not use (12 atoms): 17 s on 4 vCPUs (AMD EPYC).", "Our DFT code, r²SCAN single point, 3 runs (12 atoms): from 5 s (32 k-points) to 12 s (250 k-points) on 4 vCPUs (AMD EPYC), summing to 27 s.", "Our DFT code, r²SCAN relaxation (12 atoms, 54 k-points, 5 steps): 9 s on 4 vCPUs (AMD EPYC).", "Our DFT code, r²SCAN single point with band energies, 5 runs (12 atoms, 54 k-points): from 8 s (bands at 15 k-points) to 14 s (bands at 41 k-points) on 4 vCPUs (AMD EPYC), summing to 50 s.", "Our DFT code, r²SCAN+SOC single point with band energies, 2 runs (12 atoms, 32 k-points, bands at 12 k-points): 13 to 14 s each on 16 vCPUs (AMD EPYC).", "Together these used 14 vCPU-minutes."]}}